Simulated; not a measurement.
{"formula": "NiPdTe", "space_group": "Pnma", "property": "band gap", "method": {"name": "HSE06, without phonons or spin–orbit coupling, but for the values that name the coupling", "program": "dft", "known_error": "In our tests HSE06 closed several narrow gaps, of up to 0.3 eV, and an optical one of 0.75 eV. A zero can also be false where the real crystal has a lower symmetry."}, "notes": ["The calculation keeps the crystal's symmetry, so it could miss a gap that needs orbitals or charges to order, or atoms to pair."], "values": {"band_gap_eV": 0.0, "band_gap_with_spin_orbit_eV": 0.0}, "structure": {"cell": {"a": 8.371, "b": 3.802, "c": 6.269}, "sites": [["Ni", "4c", 0.1058, 0.25, 0.011], ["Pd", "4c", 0.4145, 0.25, 0.8464], ["Te", "4c", 0.3441, 0.25, 0.2619]], "relaxed_in": "r²SCAN", "starting_structure": "a calculated one from the Materials Project"}, "ground_state": {"method": "r²SCAN", "program": "dft", "energy_above_hull_meV_per_atom": 28, "band_gap_eV": 0.0, "band_gap_with_spin_orbit_eV": 0.0, "magnetic_order": "none"}, "notes_on_the_results": {"notes": ["When HSE06 is made self-consistent with spin–orbit coupling, there is still no gap."]}, "run_times": {"this_property": ["HSE06 single point with band energies (12 atoms, 108 k-points, bands at 7 k-points): 3.8 min on 16 vCPUs (AMD EPYC).", "HSE06 single point (12 atoms, 108 k-points): 96 s on 16 vCPUs (AMD EPYC).", "r²SCAN+SOC single point with band energies (12 atoms, 144 k-points, with a search for the band edges over many further k-points): 46 s on 16 vCPUs (AMD EPYC).", "HSE06+SOC single point with band energies (12 atoms, 108 k-points, bands at 4 k-points): 20 min on 32 vCPUs (AMD EPYC).", "Together these used 13 vCPU-hours."]}}